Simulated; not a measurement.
{"material": "NaNbO₃/Ba₀.₅Pb₀.₅TiO₃ on Ba₀.₅Pb₀.₅TiO₃(001)", "family": "junctions of perovskite oxides", "design": {"substrate": "Ba0.5Pb0.5TiO3", "face": "001", "first": "NaNbO3", "second": "Ba0.5Pb0.5TiO3"}, "junction": "NaNbO₃/Ba₀.₅Pb₀.₅TiO₃ on Ba₀.₅Pb₀.₅TiO₃(001)", "structure": "perovskite", "substrate": "Ba₀.₅Pb₀.₅TiO₃", "face": "(001)", "method": {"program": "dft", "version": "0.2.0 for most permittivities and relaxations of superlattices", "settings": "PAW at 520 eV. Each layer is relaxed in r²SCAN as a strained bulk crystal. Its band edges are those of a dielectric-dependent hybrid, which is PBE0 with its share of exact exchange set once to the inverse of the layer's electronic permittivity in r²SCAN. r²SCAN adds the shifts from a finer k-mesh and from spin–orbit coupling. The potentials at the atoms of an r²SCAN superlattice line up the two layers, whose middles are held while the interfaces relax, and the barriers are the mean of its two interfaces'."}, "check_against_measurements": {"summary": "The barrier for holes was compared with five measured junctions (Schafranek et al., 2011; Treske et al., 2015; Baniecki et al., 2017; Kim et al., 2019; Hoffmann et al., 2026), which are too few for a verdict. Two of the five are photoemission values that their authors think 0.3 and 0.4 eV too small, and two more junctions were left out since laboratories disagree. Its mean error was 0.58 eV in a value, more than the measured values' mean size of 0.34 eV, and 0.43 eV in a change between two junctions, which beats predicting no change (0.73 eV) only through one of the five. Two barriers calculated as 1.1 eV were measured as 0.16 and 0.30 eV, and one calculated as −0.54 eV as 0.15 eV. HSE06, which hadn't been chosen beforehand, did better on the same five, with 0.37 eV in a value and 0.16 eV in a change. The barrier for electrons did worse than predicting no change, with a mean error of 1.2 eV on six junctions, whose values were derived from valence offsets and gaps, or from tunnelling fits that their authors call underestimates (Kim et al., 2017 and 2019; Cho et al., 2021). Alloys and the gaps are unchecked.", "properties": {"barrier for holes": {"bar": "missed, with too few cases, an error in a change of 0.43 eV, against a bar of 0.35 and 0.73 for predicting no change, and an error in a value of 0.58 eV, against a bar of 0.17", "least_change_taken_as_resolved": "0.75 eV"}}, "failed": {"barrier for electrons": "an error in a change of 0.83 eV, against a bar of 0.13 and 0.27 for predicting no change"}}, "warnings": "An alloy is one small ordered cell, the interfaces are undoped, and the atoms don't vibrate. Whether a layer could be grown, or would relax its strain, separate or take another structure, is untested. Each bulk layer keeps a centre of inversion, so a ferroelectric is calculated unpolarised. The superlattice's free planes can polarise. In five junctions with a titanate, barring their moves in the plane changed the r²SCAN line-up by up to 0.05 eV. Relaxed in the DFT code's r²SCAN, eleven alloys' lattice constants lay from 0.1% below to 0.8% above the interpolated ones, so an alloy's strains can be out by that much. Two B cations in equal amounts are in rock-salt order, whose gap may be far from a random alloy's. The layers share an AO plane at one interface and a BO₂ plane at the other, and the barriers are the mean of the two. Those planes leave no charge even where the cations' valences differ, so any electron gas is left out.", "definitions": "The barrier for electrons is the second layer's conduction edge less the first's, and that for holes is the first's valence edge less the second's. Of the four methods, the last is the result, and the only one that the check against measurements speaks of. The substrate only sets the lattice in the plane. Strain is positive under tension, against a lattice that in an alloy is interpolated linearly between calculated ones.", "barriers_from_the_first_layer_into_the_second_eV": {"r²SCAN": {"electrons": 0.141, "holes": -0.512}, "HSE06": {"electrons": 0.301, "holes": -0.769}, "dielectric-dependent hybrid": {"electrons": 0.152, "holes": -0.826}, "that hybrid with spin–orbit coupling": {"electrons": 0.145, "holes": -0.837}}, "calculated_alignment": "staggered (type II)", "layers": [{"material": "NaNbO₃", "is_an_ordered_model_of_an_alloy": false, "strains_along_the_cell_vectors_in_the_plane_percent": [2.08, 2.08], "principal_strains_in_the_plane_percent": [2.08, 2.08], "strain_along_the_growth_percent": -0.51, "mean_bonds_A": {"Nb–O": 1.995}, "mean_B_O_B_angles_degrees": {"in the plane": 162.6, "across the plane": 156.3}, "electronic_permittivity_r2scan": 5.6, "share_of_exact_exchange": 0.179, "orbitals_of_the_edges_r2scan": {"valence": {"O 2p": 0.998}, "conduction": {"Nb 4d": 0.996}}, "gap_eV": {"r²SCAN": 2.218, "HSE06": 3.116, "dielectric-dependent hybrid": 3.26, "that hybrid with spin–orbit coupling": 3.244}, "structure_before_relaxing_A": {"symbols": ["O", "O", "O", "O", "O", "O", "O", "O", "O", "O", "O", "O", "Nb", "Nb", "Nb", "Nb", "Na", "Na", "Na", "Na"], "cell": [[5.606, 0.0, 0.0], [0.0, 5.606, 0.0], [0.0, 0.0, 7.671844]], "positions": [[1.26135, 1.54165, -0.191793], [4.06435, 1.26135, 0.191793], [1.54165, 4.34465, -0.191793], [4.34465, 4.06435, 0.191793], [0.280305, 0.0, 1.917961], [2.522695, 2.803, 1.917961], [1.26135, 1.54165, 4.027715], [4.06435, 1.26135, 3.644129], [1.54165, 4.34465, 4.027715], [4.34465, 4.06435, 3.644129], [-0.280305, 0.0, 5.753883], [3.083305, 2.803, 5.753883], [0.0, 0.0, 0.0], [2.803, 2.803, 0.0], [0.0, 0.0, 3.835922], [2.803, 2.803, 3.835922], [2.803, 0.0, 1.917961], [0.0, 2.803, 1.917961], [2.803, 0.0, 5.753883], [0.0, 2.803, 5.753883]]}, "structure_after_relaxing_A": {"symbols": ["O", "O", "O", "O", "O", "O", "O", "O", "O", "O", "O", "O", "Nb", "Nb", "Nb", "Nb", "Na", "Na", "Na", "Na"], "cell": [[5.606, 0.0, 0.0], [0.0, 5.606, 0.0], [0.0, 0.0, 7.7273]], "positions": [[1.324598, 1.477378, 7.444143], [4.127598, 1.325622, 0.283156], [1.478402, 4.280378, 7.444143], [4.281402, 4.128622, 0.283156], [0.403775, 0.033386, 1.931825], [2.399225, 2.836386, 1.931825], [1.324598, 1.477378, 4.146806], [4.127598, 1.325622, 3.580494], [1.478402, 4.280378, 4.146806], [4.281402, 4.128622, 3.580494], [5.202225, -0.033386, 5.795475], [3.206775, 2.769614, 5.795475], [0.0, -0.0, 0.0], [2.803, 2.803, 0.0], [0.0, -0.0, 3.86365], [2.803, 2.803, 3.86365], [2.847691, -0.064149, 1.931825], [-0.044691, 2.738851, 1.931825], [2.758309, 0.064149, 5.795475], [0.044691, 2.867149, 5.795475]]}}, {"material": "Ba₀.₅Pb₀.₅TiO₃", "is_an_ordered_model_of_an_alloy": true, "strains_along_the_cell_vectors_in_the_plane_percent": [0.0, 0.0], "principal_strains_in_the_plane_percent": [0.0, 0.0], "strain_along_the_growth_percent": 0.01, "mean_bonds_A": {"Ti–O": 1.982}, "mean_B_O_B_angles_degrees": {"in the plane": 179.4, "across the plane": 179.9}, "electronic_permittivity_r2scan": 6.74, "share_of_exact_exchange": 0.148, "orbitals_of_the_edges_r2scan": {"valence": {"O 2p": 0.748, "Pb 6s": 0.251}, "conduction": {"Ti 3d": 0.998}}, "gap_eV": {"r²SCAN": 1.847, "HSE06": 2.648, "dielectric-dependent hybrid": 2.587, "that hybrid with spin–orbit coupling": 2.553}, "structure_before_relaxing_A": {"symbols": ["O", "O", "O", "O", "O", "O", "O", "O", "O", "O", "O", "O", "Ti", "Ti", "Ti", "Ti", "Ba", "Pb", "Ba", "Pb"], "cell": [[5.606, 0.0, 0.0], [0.0, 5.606, 0.0], [0.0, 0.0, 7.929]], "positions": [[1.26135, 1.54165, -0.198202], [4.06435, 1.26135, 0.198202], [1.54165, 4.34465, -0.198202], [4.34465, 4.06435, 0.198202], [0.280332, 0.0, 1.98225], [2.522668, 2.803, 1.98225], [1.26135, 1.54165, 4.162702], [4.06435, 1.26135, 3.766298], [1.54165, 4.34465, 4.162702], [4.34465, 4.06435, 3.766298], [-0.280332, 0.0, 5.94675], [3.083332, 2.803, 5.94675], [0.0, 0.0, 0.0], [2.803, 2.803, 0.0], [0.0, 0.0, 3.9645], [2.803, 2.803, 3.9645], [2.803, 0.0, 1.98225], [0.0, 2.803, 1.98225], [2.803, 0.0, 5.94675], [0.0, 2.803, 5.94675]]}, "structure_after_relaxing_A": {"symbols": ["O", "O", "O", "O", "O", "O", "O", "O", "O", "O", "O", "O", "Ti", "Ti", "Ti", "Ti", "Ba", "Pb", "Ba", "Pb"], "cell": [[5.606, 0.0, 0.0], [0.0, 5.606, 0.0], [0.0, 0.0, 7.929415]], "positions": [[1.393772, 1.409474, 7.927775], [4.212473, 1.409285, 0.001633], [1.393527, 4.196715, 7.927782], [4.212228, 4.196526, 0.00164], [0.00207, -0.000208, 1.982354], [2.800122, 2.803339, 1.982354], [1.393772, 1.409474, 3.966347], [4.212473, 1.409285, 3.963074], [1.393527, 4.196715, 3.96634], [4.212228, 4.196526, 3.963067], [5.60393, 0.000208, 5.947061], [2.805878, 2.802661, 5.947061], [-0.0, -0.0, 0.0], [2.803, 2.803, 0.0], [-0.0, -0.0, 3.964707], [2.803, 2.803, 3.964707], [2.803211, 1.5e-05, 1.982354], [0.0004, 2.803032, 1.982354], [2.802789, -1.5e-05, 5.947061], [-0.0004, 2.802968, 5.947061]]}}], "superlattice": {"thicknesses_A": {"Ba₀.₅Pb₀.₅TiO₃": 21.8, "NaNbO₃": 25.1}, "atoms_held": [1, 3, 6, 8, 11, 14, 17, 20, 23, 26, 29, 31, 34, 36, 39, 42, 45, 48, 51, 53, 56, 59, 63, 66, 70, 73, 76, 79, 82, 85, 89, 92, 95, 98, 102, 105, 108, 111, 115, 118], "structure_before_relaxing_A": {"symbols": ["O", "O", "O", "O", "O", "O", "O", "O", "O", "O", "O", "O", "O", "O", "O", "O", "O", "O", "O", "O", "O", "O", "O", "O", "O", "O", "O", "O", "O", "O", "O", "O", "O", "Ti", "Ti", "Ti", "Ti", "Ti", "Ti", "Ti", "Ti", "Ti", "Ti", "Ti", "Ba", "Ba", "Ba", "Pb", "Pb", "Pb", "Ba", "Ba", "Pb", "Pb", "Pb", "O", "O", "O", "O", "O", "O", "O", "O", "O", "O", "O", "O", "O", "O", "O", "O", "O", "O", "O", "O", "O", "O", "O", "O", "O", "O", "O", "O", "O", "O", "O", "O", "O", "O", "O", "O", "O", "O", "O", "Nb", "Nb", "Nb", "Nb", "Nb", "Nb", "Nb", "Nb", "Nb", "Nb", "Nb", "Nb", "Nb", "Na", "Na", "Na", "Na", "Na", "Na", "Na", "Na", "Na", "Na", "Na", "Na", "Na"], "cell": [[5.606, 0.0, 0.0], [0.0, 5.606, 0.0], [0.0, 0.0, 46.919616]], "positions": [[1.393772, 1.409474, 46.917976], [1.393772, 1.409474, 7.927775], [1.393772, 1.409474, 15.85719], [4.212473, 1.409285, 7.931048], [4.212473, 1.409285, 15.860463], [1.393527, 4.196715, 46.917983], [1.393527, 4.196715, 7.927782], [1.393527, 4.196715, 15.857197], [4.212228, 4.196526, 7.931055], [4.212228, 4.196526, 15.86047], [0.00207, 5.605792, 1.982354], [0.00207, 5.605792, 9.911769], [0.00207, 5.605792, 17.841184], [2.800122, 2.803339, 1.982354], [2.800122, 2.803339, 9.911769], [2.800122, 2.803339, 17.841184], [1.393772, 1.409474, 3.966347], [1.393772, 1.409474, 11.895762], [1.393772, 1.409474, 19.825177], [4.212473, 1.409285, 3.963074], [4.212473, 1.409285, 11.892489], [4.212473, 1.409285, 19.821904], [1.393527, 4.196715, 3.96634], [1.393527, 4.196715, 11.895755], [1.393527, 4.196715, 19.82517], [4.212228, 4.196526, 3.963067], [4.212228, 4.196526, 11.892482], [4.212228, 4.196526, 19.821897], [5.60393, 0.000208, 5.947061], [5.60393, 0.000208, 13.876476], [2.805878, 2.802661, 5.947061], [2.805878, 2.802661, 13.876476], [2.805878, 2.802661, 21.805891], [-0.0, -0.0, 0.0], [-0.0, -0.0, 7.929415], [-0.0, -0.0, 15.85883], [2.803, 2.803, 7.929415], [2.803, 2.803, 15.85883], [-0.0, -0.0, 3.964707], [-0.0, -0.0, 11.894122], [-0.0, -0.0, 19.823537], [2.803, 2.803, 3.964707], [2.803, 2.803, 11.894122], [2.803, 2.803, 19.823537], [2.803211, 1.5e-05, 1.982354], [2.803211, 1.5e-05, 9.911769], [2.803211, 1.5e-05, 17.841184], [0.0004, 2.803032, 1.982354], [0.0004, 2.803032, 9.911769], [0.0004, 2.803032, 17.841184], [2.802789, 5.605985, 5.947061], [2.802789, 5.605985, 13.876476], [5.6056, 2.802968, 5.947061], [5.6056, 2.802968, 13.876476], [5.6056, 2.802968, 21.805891], [1.324598, 1.477378, 23.454559], [1.324598, 1.477378, 31.181859], [1.324598, 1.477378, 38.909159], [4.127598, 1.325622, 24.020872], [4.127598, 1.325622, 31.748172], [4.127598, 1.325622, 39.475472], [4.127598, 1.325622, 0.283156], [1.478402, 4.280378, 23.454559], [1.478402, 4.280378, 31.181859], [1.478402, 4.280378, 38.909159], [4.281402, 4.128622, 24.020872], [4.281402, 4.128622, 31.748172], [4.281402, 4.128622, 39.475472], [4.281402, 4.128622, 0.283156], [0.403775, 0.033386, 25.669541], [0.403775, 0.033386, 33.396841], [0.403775, 0.033386, 41.124141], [2.399225, 2.836386, 25.669541], [2.399225, 2.836386, 33.396841], [2.399225, 2.836386, 41.124141], [1.324598, 1.477378, 27.884522], [1.324598, 1.477378, 35.611822], [1.324598, 1.477378, 43.339122], [4.127598, 1.325622, 27.31821], [4.127598, 1.325622, 35.04551], [4.127598, 1.325622, 42.77281], [1.478402, 4.280378, 27.884522], [1.478402, 4.280378, 35.611822], [1.478402, 4.280378, 43.339122], [4.281402, 4.128622, 27.31821], [4.281402, 4.128622, 35.04551], [4.281402, 4.128622, 42.77281], [5.202225, 5.572614, 21.805891], [5.202225, 5.572614, 29.533191], [5.202225, 5.572614, 37.260491], [5.202225, 5.572614, 44.987791], [3.206775, 2.769614, 29.533191], [3.206775, 2.769614, 37.260491], [3.206775, 2.769614, 44.987791], [-0.0, -0.0, 23.737716], [-0.0, -0.0, 31.465016], [-0.0, -0.0, 39.192316], [2.803, 2.803, 23.737716], [2.803, 2.803, 31.465016], [2.803, 2.803, 39.192316], [2.803, 2.803, 0.0], [-0.0, -0.0, 27.601366], [-0.0, -0.0, 35.328666], [-0.0, -0.0, 43.055966], [2.803, 2.803, 27.601366], [2.803, 2.803, 35.328666], [2.803, 2.803, 43.055966], [2.847691, 5.541851, 25.669541], [2.847691, 5.541851, 33.396841], [2.847691, 5.541851, 41.124141], [5.561309, 2.738851, 25.669541], [5.561309, 2.738851, 33.396841], [5.561309, 2.738851, 41.124141], [2.758309, 0.064149, 21.805891], [2.758309, 0.064149, 29.533191], [2.758309, 0.064149, 37.260491], [2.758309, 0.064149, 44.987791], [0.044691, 2.867149, 29.533191], [0.044691, 2.867149, 37.260491], [0.044691, 2.867149, 44.987791]]}, "structure_after_relaxing_A": {"symbols": ["O", "O", "O", "O", "O", "O", "O", "O", "O", "O", "O", "O", "O", "O", "O", "O", "O", "O", "O", "O", "O", "O", "O", "O", "O", "O", "O", "O", "O", "O", "O", "O", "O", "Ti", "Ti", "Ti", "Ti", "Ti", "Ti", "Ti", "Ti", "Ti", "Ti", "Ti", "Ba", "Ba", "Ba", "Pb", "Pb", "Pb", "Ba", "Ba", "Pb", "Pb", "Pb", "O", "O", "O", "O", "O", "O", "O", "O", "O", "O", "O", "O", "O", "O", "O", "O", "O", "O", "O", "O", "O", "O", "O", "O", "O", "O", "O", "O", "O", "O", "O", "O", "O", "O", "O", "O", "O", "O", "O", "Nb", "Nb", "Nb", "Nb", "Nb", "Nb", "Nb", "Nb", "Nb", "Nb", "Nb", "Nb", "Nb", "Na", "Na", "Na", "Na", "Na", "Na", "Na", "Na", "Na", "Na", "Na", "Na", "Na"], "cell": [[5.606, 0.0, 0.0], [0.0, 5.606, 0.0], [0.0, 0.0, 46.919616]], "positions": [[1.469619, 1.366707, 46.761068], [1.393772, 1.409474, 7.927775], [1.400087, 1.459613, 15.848239], [4.212473, 1.409285, 7.931048], [4.207497, 1.46507, 15.883674], [1.440389, 4.20538, 46.802579], [1.393527, 4.196715, 7.927782], [1.395809, 4.250215, 15.84552], [4.212228, 4.196526, 7.931055], [4.215289, 4.25201, 15.870015], [0.073405, 5.652019, 2.012811], [0.00207, 5.605792, 9.911769], [0.034635, 0.100089, 17.851192], [2.827115, 2.788526, 1.976651], [2.800122, 2.803339, 9.911769], [2.767578, 2.81936, 17.844664], [1.450748, 1.418572, 4.004773], [1.393772, 1.409474, 11.895762], [1.421657, 1.462141, 19.894764], [4.267111, 1.427742, 3.941189], [4.212473, 1.409285, 11.892489], [4.238317, 1.49897, 19.747637], [1.440896, 4.203361, 3.997426], [1.393527, 4.196715, 11.895755], [1.399909, 4.261229, 19.915672], [4.247561, 4.219603, 3.939482], [4.212228, 4.196526, 11.892482], [4.211987, 4.259792, 19.796818], [5.593, 5.641249, 5.96396], [5.60393, 0.000208, 13.876476], [2.886511, 2.799374, 5.949235], [2.805878, 2.802661, 13.876476], [2.9679, 2.812258, 21.802058], [5.478982, -0.042307, 46.852723], [0.0, 0.0, 7.929415], [5.605056, 5.482756, 15.855854], [2.803, 2.803, 7.929415], [2.785317, 2.720699, 15.871538], [5.530061, -0.04335, 3.931668], [0.0, 0.0, 11.894122], [5.596635, 5.44662, 19.836849], [2.664224, 2.786579, 3.993966], [2.803, 2.803, 11.894122], [2.803746, 2.703935, 19.830199], [2.749634, -0.018063, 1.980583], [2.803211, 1.5e-05, 9.911769], [2.795412, 5.554813, 17.872714], [5.388698, 2.702895, 2.044066], [0.0004, 2.803032, 9.911769], [5.56694, 2.577046, 17.810199], [2.779738, -0.011902, 5.957408], [2.802789, 5.605985, 13.876476], [5.480653, 2.730861, 5.977666], [5.6056, 2.802968, 13.876476], [5.588633, 2.606829, 21.599128], [1.210333, 1.635835, 23.630892], [1.324598, 1.477378, 31.181859], [1.242904, 1.537268, 38.89785], [4.030782, 1.267739, 23.969615], [4.127598, 1.325622, 31.748172], [4.051322, 1.241945, 39.467474], [4.28863, 1.419044, 0.118985], [1.629376, 4.450208, 23.53459], [1.478402, 4.280378, 31.181859], [1.559689, 4.338031, 38.914019], [4.417406, 4.055904, 23.944588], [4.281402, 4.128622, 31.748172], [4.350412, 4.043226, 39.476011], [4.256048, 4.216927, 0.135688], [0.366815, 0.089404, 25.679582], [0.403775, 0.033386, 33.396841], [0.382404, 0.099787, 41.11734], [2.498782, 2.945105, 25.688778], [2.399225, 2.836386, 33.396841], [2.409849, 2.860268, 41.111499], [1.226975, 1.610618, 27.862741], [1.324598, 1.477378, 35.611822], [1.221019, 1.60505, 43.304397], [4.017941, 1.200433, 27.331145], [4.127598, 1.325622, 35.04551], [4.009374, 1.239059, 42.810928], [1.604883, 4.403483, 27.890217], [1.478402, 4.280378, 35.611822], [1.602183, 4.407324, 43.260508], [4.427458, 4.00962, 27.355656], [4.281402, 4.128622, 35.04551], [4.403576, 4.040202, 42.773459], [5.410234, 0.13155, 21.802236], [5.224052, 5.577229, 29.537737], [5.202225, 5.572614, 37.260491], [5.326142, 5.599853, 44.973235], [3.211175, 2.742253, 29.536552], [3.206775, 2.769614, 37.260491], [3.135801, 2.850226, 44.961007], [0.064144, 5.448592, 23.746716], [0.0, 0.0, 31.465016], [5.586808, 0.159239, 39.194161], [2.793368, 2.660268, 23.75266], [2.803, 2.803, 31.465016], [2.829254, 2.957281, 39.174496], [2.705566, 2.781008, 46.836006], [5.422699, 5.578047, 27.574376], [0.0, 0.0, 35.328666], [0.031658, 5.421104, 43.054357], [2.627163, 2.838423, 27.645982], [2.803, 2.803, 35.328666], [2.756725, 2.628213, 43.011329], [2.760519, 5.439304, 25.661061], [2.847691, 5.541851, 33.396841], [2.823404, 5.472106, 41.145624], [5.513811, 2.581361, 25.67638], [5.561309, 2.738851, 33.396841], [5.579659, 2.661607, 41.1456], [2.867461, 5.404745, 21.639027], [2.714926, 0.130592, 29.558955], [2.758309, 0.064149, 37.260491], [2.804838, 5.504899, 45.006768], [5.57426, 2.874919, 29.566306], [0.044691, 2.867149, 37.260491], [5.505913, 2.628633, 45.068684]]}}, "run_times": ["r²SCAN relaxation of a strained layer in the DFT code, 4 runs (20 atoms): 19 to 84 s each on 16 vCPUs (AMD EPYC, Intel Xeon).", "r²SCAN bands and permittivity of a strained layer in the DFT code, 2 runs (20 atoms): 66 to 68 s each on 16 vCPUs (AMD EPYC).", "r²SCAN, HSE06, dielectric-dependent hybrid and spin–orbit levels of a strained layer in the DFT code, 2 runs (20 atoms): 105 to 197 s each on 16 vCPUs (AMD EPYC, Intel Xeon).", "r²SCAN relaxation of the superlattice (120 atoms): 285 s on 16 vCPUs (AMD EPYC).", "r²SCAN relaxation of the superlattice (120 atoms): 283 s on 16 vCPUs (AMD EPYC)."]}